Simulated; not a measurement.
{"formula": "Ag2HgGeTe2Se2", "space_group": "Fmm2", "property": "Seebeck coefficient against doping and temperature", "of": {"carriers": "holes"}, "method": {"name": "Boltzmann equation at a constant relaxation time, on HSE06's bands with spin–orbit coupling, as our own script fitted them to its levels and r²SCAN's", "program": "The DFT code and BoltzTraP2 26.3.1", "known_error": "In our tests on five undoped semimetals at 300 K, it had the wrong sign in two, and missed the measured coefficients by 8 to 79 μV/K, while it gave another, Fe₂VAl, a false gap of about 1 eV. In later tests with the DFT code on ScAs and WSi₂, whose bands overlap by over 1 eV, it had the right signs, and missed their small coefficients by up to 7 μV/K. In our tests on 16 doped crystals with gaps under 1 eV in r²SCAN, it missed 66 measured coefficients by 20 μV/K in the median, and nine in ten by under 70."}, "notes": ["BoltzTraP2 interpolated the bands from 299 k-points that symmetry leaves distinct, and misses further points near the edges by about 3 meV.", "The undoped values hang on the gap, and the coefficient above all on the assumption that electrons and holes have the same relaxation time. At 300 K they hold only for a perfect crystal, since a real one's defects can outnumber so few carriers.", "Each mass is that of one parabolic band with as many holes and the same conductivity or Seebeck coefficient. Those are of the holes alone, and count the undoped crystal's own among them.", "The values without an axis are for grains of all orientations side by side.", "While one sign of carrier conducts, the coefficient depends on how the relaxation time changes with energy, and not on its length. The second set of values has scattering in proportion to the density of states, which in doped crystals missed measurements by more, nearly always falling short, and sometimes had the wrong sign.", "Doping only moves the Fermi level in the static crystal's bands, which is crude at 10²¹ per cm³. Phonon drag and polarons are left out, and whether the crystal can be so doped or so heated isn't calculated.", "The remaining notes are on the crystal's structure and ground state.", "r²SCAN+rVV10 puts Cu's and Ag's filled d levels too high, so such a compound's gap is typically 0.6 to 1.1 eV too narrow, and can close."], "caution": "Some of these results are doubtful; see the notes after them.", "structure": {"cell": {"a": 8.563, "b": 8.821, "c": 12.223}, "sites": [["Ag", "8b", 0.25, 0.25, 0], ["Hg", "4a", 0, 0, 0.2383], ["Ge", "4a", 0, 0, 0.7266], ["Te", "8c", 0, 0.2303, 0.8589], ["Se", "8d", 0.228, 0, 0.6128]], "relaxed_in": "r²SCAN+rVV10", "starting_structure": "a calculated one from the Open Quantum Materials Database"}, "values": {"net_doping_per_cm3": [1e+18, 1e+19, 1e+20, 1e+21], "seebeck_coefficient_microvolt_per_K": {"300 K": [333, 180, 109, 55], "600 K": [-15, 315, 207, 97], "900 K": [-86, 121, 267, 126]}, "seebeck_coefficient_with_scattering_by_density_of_states_microvolt_per_K": {"300 K": [202, 71, 6, 33], "600 K": [-205, -64, 39, 50], "900 K": [-117, -158, -27, 60]}, "seebeck_coefficient_by_axis_microvolt_per_K": {"a": {"300 K": [343, 182, 114, 58], "600 K": [116, 339, 214, 97], "900 K": [20, 241, 276, 124]}, "b": {"300 K": [281, 150, 83, 58], "600 K": [-194, 206, 190, 115], "900 K": [-196, -113, 246, 157]}, "c": {"300 K": [339, 191, 101, 41], "600 K": [-78, 293, 186, 83], "900 K": [-140, 31, 242, 118]}}, "conductivity_over_relaxation_time_1e18_per_ohm_m_s": {"300 K": [0.099, 0.81, 5.3, 37], "600 K": [0.25, 0.6, 4.8, 36], "900 K": [1.0, 0.93, 4.3, 34]}, "conductivity_over_relaxation_time_by_axis_1e18_per_ohm_m_s": {"a": {"300 K": [0.2, 1.7, 11, 85], "600 K": [0.37, 1.2, 10, 82], "900 K": [1.4, 1.6, 9.3, 78]}, "b": {"300 K": [0.044, 0.29, 1.4, 8.4], "600 K": [0.2, 0.2, 1.2, 8.8], "900 K": [0.93, 0.57, 1.1, 9.3]}, "c": {"300 K": [0.059, 0.49, 3.6, 17], "600 K": [0.19, 0.37, 2.9, 17], "900 K": [0.84, 0.64, 2.4, 16]}}, "undoped_seebeck_coefficient_microvolt_per_K": {"300 K": -213, "600 K": -130, "900 K": -105}, "undoped_seebeck_coefficient_with_scattering_by_density_of_states_microvolt_per_K": {"300 K": -360, "600 K": -176, "900 K": -111}, "undoped_seebeck_coefficient_by_axis_microvolt_per_K": {"a": {"300 K": -105, "600 K": -39, "900 K": -9}, "b": {"300 K": -330, "600 K": -218, "900 K": -198}, "c": {"300 K": -260, "600 K": -170, "900 K": -152}}, "undoped_conductivity_over_relaxation_time_1e18_per_ohm_m_s": {"300 K": 0.018, "600 K": 0.32, "900 K": 1.1}, "undoped_conductivity_over_relaxation_time_by_axis_1e18_per_ohm_m_s": {"a": {"300 K": 0.024, "600 K": 0.4, "900 K": 1.4}, "b": {"300 K": 0.017, "600 K": 0.3, "900 K": 1.0}, "c": {"300 K": 0.013, "600 K": 0.25, "900 K": 0.9}}, "undoped_carriers_of_each_sign_per_cm3": {"300 K": 3.4e+16, "600 K": 8.6e+17, "900 K": 4.4e+18}, "fermi_level_below_the_valence_band_top_eV": {"300 K": [-0.03, 0.04, 0.14, 0.32], "600 K": [-0.14, -0.04, 0.1, 0.3], "900 K": [-0.21, -0.14, 0.04, 0.28]}, "conductivity_mass_in_electron_masses": {"300 K": [0.29, 0.35, 0.53, 0.76], "600 K": [0.47, 0.49, 0.59, 0.79], "900 K": [0.62, 0.62, 0.67, 0.82]}, "seebeck_mass_in_electron_masses": {"300 K": [0.3, 0.37, 0.86, 1.9], "600 K": [0.71, 0.76, 1.1, 1.7], "900 K": [1.1, 1.1, 1.3, 1.6]}, "highest_power_factor_over_relaxation_time_1e10_W_per_m_K2_s": {"300 K": 12, "600 K": 35, "900 K": 55}, "doping_at_that_power_factor_per_cm3": {"300 K": 6e+20, "600 K": 7e+20, "900 K": 8e+20}, "seebeck_coefficient_at_that_power_factor_microvolt_per_K": {"300 K": 70, "600 K": 116, "900 K": 143}, "with_a_coefficient_of_at_least_100_microvolt_per_K": {"highest_power_factor_over_relaxation_time_1e10_W_per_m_K2_s": {"300 K": 7.9}, "doping_at_that_power_factor_per_cm3": {"300 K": 2e+20}, "seebeck_coefficient_at_that_power_factor_microvolt_per_K": {"300 K": 100}}, "gap_of_these_bands_eV": 0.2}, "ground_state": {"method": "r²SCAN+rVV10", "program": "dft", "energy_above_hull_meV_per_atom": 43, "magnetic_order": "none"}, "notes_on_the_results": {"notes": ["The bands are r²SCAN's, corrected by a fit to HSE06's own levels at 61 k-points. Near the edges the fit misses a point that is left out of it by about 22 meV, on average.", "The bands have a gap of 0.20 eV, against next to no gap or overlap in r²SCAN with spin–orbit coupling. HSE06 was made self-consistent on a thin k-mesh, which can widen a narrow gap by about 0.05 eV.", "Within 0.3 eV of their top, the valence bands have maxima at a point near k = (0, 0.06, 0) (2 valleys, in one spin–orbit branch) and at the zone-boundary point k = (1, 0, 0) (one valley, 0.17 eV lower). Here k is in the reciprocal axes of the conventional cell. Near the valence band's top the fit misses one of HSE06's own levels by 47 meV, so a valley there may be only the fit's, and the holes' masses and coefficients may be well off. Near the conduction band's bottom the fit misses one of HSE06's own levels by 27 meV. Valleys with a barrier of under 15 meV between them count as one. Where the coupling parts the spins, a valley that is named for a point may lie beside it.", "If the real crystal has a gap, even HSE06 may leave it too narrow or closed, since the structure was relaxed without one, which can move the bonds that set it.", "The undoped crystal's own electrons and holes change the coefficient by 10 μV/K or more up to 10¹⁹ per cm³ at 600 K and up to 10¹⁹ at 900 K, and the second set's often at heavier doping and lower temperature too. Those values, of which some even have their sign reversed, hang on the gap, and on giving electrons and holes the same relaxation time.", "The highest power factor is sought among the dopings of 10¹⁷ to 10²¹ per cm³ that give the coefficient the carriers' own sign, and leave the Fermi level within 0.5 eV of the gap. At 300 K its coefficient is under 100 μV/K in size, so the carriers' own conduction of heat would leave a poor thermoelectric."]}, "run_times": {"this_property": ["r²SCAN single point, 2 runs (8 atoms): 12 s (45 k-points) and 46 s (400 k-points) on 4 vCPUs (AMD EPYC).", "r²SCAN single point with band energies, 2 runs (8 atoms, 200 k-points): 24 s (bands at 194 k-points) and 44 s (bands at 551 k-points) on 16 vCPUs (AMD EPYC).", "r²SCAN single point with band energies, 2 runs (8 atoms, 200 k-points): 25 s (bands at 8 k-points) and 28 s (bands at 11 k-points) on 4 vCPUs (AMD EPYC).", "r²SCAN+SOC single point with band energies, 8 runs (8 atoms, 245 k-points): from 30 s (bands at 7 k-points) to 76 s (bands at 104 k-points) on 16 vCPUs (AMD EPYC), summing to 7.0 min.", "Gaussian-process model of a hybrid's correction to the bands, 5 runs: 2 to 3 s each on 4 vCPUs (AMD EPYC), summing to 12 s.", "HSE06+SOC single point with band energies, 4 runs (8 atoms, 16 k-points, light settings): from 3.8 min (bands at 12 k-points) to 5.2 min (bands at 18 k-points) on 16 vCPUs (AMD EPYC), summing to 18 min.", "BoltzTraP2, band interpolation and Boltzmann transport (8 atoms, 10 bands, 299 irreducible k-points): 21 s on 4 vCPUs (AMD EPYC).", "BoltzTraP2, band interpolation and search for valleys (8 atoms, 10 bands, 299 irreducible k-points): 19 s on 4 vCPUs (AMD EPYC).", "Together these used 7.2 vCPU-hours."]}}